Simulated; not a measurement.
{"formula": "Au(SeO3)Cl", "space_group": "P-1", "property": "point defect", "of": {"defect": "S on Cl's site", "site": ["Cl", "2i", 0.2719, 0.1992, 0.432]}, "method": {"name": "r²SCAN+rVV10 supercell at one k-point, searched from several starting structures in PBEsol, corrected for its size, and set against HSE06's band edges", "program": "VASP 6.6.1, with our DFT code for the band edges and the permittivity, and pydefect 0.10.1 for the correction", "known_error": "Twenty-four acceptors' levels were 0.26 eV from measured ones on average, and mostly too deep; formation energies were 0.5 eV off for Schottky and Frenkel pairs, nearly all in halides, and a like calculation of neutral oxygen vacancies was 0.8 eV off."}, "notes": ["Charges from +1 to −1 were calculated, in a supercell of 72 atoms whose images lie 10.8 Å apart. There, at one mean-value k-point, away from Γ, VASP relaxed eleven defect structures with PBEsol, and then, with r²SCAN+rVV10, the best at each charge that the defect held. A relaxation stops, often at its first step in the second functional, once it is predicted to gain under 4 meV more in the first or 8 meV in the second, and that gain is counted. One that runs out of steps may have up to 50 meV left. The size correction (after Kumagai and Oba) uses a static permittivity of 4.0 to 8.3 by axis. Of two sites it is on the one that is lowest at a charge of −1, by 0.20 eV in PBEsol. Its other charges were started only there, and on another site its levels may differ.", "The remaining notes are on the crystal's structure and ground state.", "In our tests on compounds of Rh, Ir, Pd, Pt or Au with oxygen or a halogen, the gap in r²SCAN+rVV10 was typically 30 to 50% narrower than HSE06's, which may itself be too wide."], "caution": "Some of these results are doubtful; see the notes after them.", "values": {"host_band_gap_eV": 2.75, "stable_charges": [1, 0, -1], "transition_levels": [{"charges": "+1/0", "above_valence_band_eV": 1.06, "below_conduction_band_eV": 1.69}, {"charges": "0/-1", "above_valence_band_eV": 2.41, "below_conduction_band_eV": 0.35}], "formation_energy_with_fermi_level_at_valence_band_top_eV": {"+1": 4.0, "0": 5.06, "-1": 7.47}, "formation_energy_with_fermi_level_in_mid_gap_eV": 5.06, "growth_for_these_energies": {"chemical_potentials_from_elements_at_0_K_eV": {"S": -3.6, "Cl": -0.63}, "in_equilibrium_with": ["elemental Au", "solid AuCl₂ from the Materials Project", "solid SeO₂ from the Materials Project", "solid AuSO₄ from the Materials Project"]}, "unpaired_electrons": {"+1": 0, "0": 1, "-1": 0}, "capture_of_a_carrier": {"charge_before": -1, "captures": "hole", "zero_phonon_line_eV": 2.41, "relaxation_energy_eV": 0.41, "mean_phonon_energy_meV": 35, "huang_rhys_factor": 11.6, "classical_barrier_to_nonradiative_capture_eV": 2.43, "emission_peak_if_radiative_eV": 2.0, "emission_width_at_300_K_eV": 0.37}}, "structure": {"cell": {"a": 4.171, "b": 9.725, "c": 10.543, "alpha": 80.25, "beta": 87.65, "gamma": 86.92}, "sites": [["Au", "1a", 0, 0, 0], ["Au", "1b", 0, 0, 0.5], ["Au", "2i", 0.003, 0.5801, 0.1864], ["Se", "2i", 0.2212, 0.7134, 0.8982], ["Se", "2i", 0.3072, 0.1337, 0.7263], ["Cl", "2i", 0.2719, 0.1992, 0.432], ["Cl", "2i", 0.357, 0.497, 0.654], ["O", "2i", 0.0288, 0.7628, 0.2457], ["O", "2i", 0.0864, 0.0043, 0.6831], ["O", "2i", 0.0695, 0.3982, 0.1261], ["O", "2i", 0.0886, 0.1706, 0.0699], ["O", "2i", 0.3447, 0.6468, 0.0502], ["O", "2i", 0.3766, 0.0459, 0.8788]], "relaxed_in": "r²SCAN+rVV10", "starting_structure": "a measured one from the Crystallography Open Database"}, "ground_state": {"method": "r²SCAN+rVV10", "program": "our DFT code", "energy_above_hull_meV_per_atom": 0, "magnetic_order": "none"}, "notes_on_the_results": {"notes": ["Aligned by the mean electrostatic potential, HSE06's valence-band top lies 0.65 eV below r²SCAN+rVV10's, and its conduction-band bottom 0.46 eV above r²SCAN+rVV10's, whose gap is 1.65 eV with the supercell's settings. These values leave out spin–orbit coupling, which hardly changes the ground state's gap. Unless it is said below, a deep level stays put while those edges move, so its depth changes by that edge's shift.", "At a charge of −1, it has 1 Au at 2.28 Å and 1 Se at 2.57 Å, where Cl had 1 Au at 2.29 Å, and lies 0.4 Å off the site. At a charge of 0, with one unpaired electron and 80% of the atoms' spin on one S, it has 1 Au at 2.28 Å, where Cl had 1 Au at 2.29 Å. At a charge of +1, it has 1 Cl at 2.08 Å and 1 Au at 2.35 Å, where Cl had 1 Au at 2.29 Å, and lies 0.4 Å off the site, and one Cl atom has moved 1.4 Å towards the defect's site.", "By these energies the crystal can't form from Cl₂ and O₂ at 1000 K and 1 bar (−1.20 eV for Cl and −1.10 eV for O), so the growth that needs the least of those gases is taken, whether or not it is the best.", "At a charge of −1 the defect can capture a hole from the valence-band top, which frees 2.41 eV. The atoms then move, by 2.7 amu^½ Å in mass-weighted distance, and give 0.41 eV to phonons, so the emission peaks at 2.00 eV. Of that relaxation, 0.10 eV is the correction for the cell's size, mostly for the ions' polarisation beyond it. The motion and its forces are only those within the cell. By the forces that set off that motion, the phonons' mean energy is 35 meV, and so the Huang–Rhys factor is 12. That makes the band 0.28 eV wide at half its height in the cold, and 0.37 eV at 300 K. The two states' parabolas cross 2.4 eV up, which is the classical barrier to capture without light. Any error in HSE06's gap passes into these energies. Stiff modes rule the phonons' mean energy, so the Huang–Rhys factor is a lower bound. In our tests in GaN, this method's emission peaks were 0.15 to 0.9 eV too low.", "At a charge of +1 at least one starting structure didn't settle, or rearranged the whole cell, and is left out.", "The level (0/−1) lies inside r²SCAN's own conduction band, and would leave the gap if it moved with that edge to HSE06's. Only the nearest neighbours are listed, so longer bonds may be left out. HSE06 often makes so wide a gap too narrow, by a few tenths of an eV or, in the widest, by over 2 eV, so levels may lie further from one edge or both than is given, and one just inside the true gap may be missed. The edges' error also passes into the formation energies of charged states, and of those with a shallow or localised carrier."]}, "run_times": {"this_property": ["Our DFT code, r²SCAN single point (24 atoms, 24 k-points): 25 s on 4 vCPUs (AMD EPYC).", "Our DFT code, r²SCAN single point (24 atoms, 96 k-points): 20 s on 16 vCPUs (AMD EPYC).", "Our DFT code, r²SCAN single point with band energies, 3 runs (24 atoms, 24 k-points): from 13 s (bands at 30 k-points) to 21 s (bands at 109 k-points) on 16 vCPUs (AMD EPYC), summing to 54 s.", "Our DFT code, HSE06 single point with band energies (24 atoms, 24 k-points, bands at 1 k-point): 4.6 min on 16 vCPUs (Intel Xeon).", "Our DFT code, r²SCAN single point with band energies (24 atoms, 56 k-points, bands at 4 k-points): 14 s on 16 vCPUs (Intel Xeon).", "Our DFT code, r²SCAN DFPT Γ-point phonons, permittivity and Born charges with their ground state (24 atoms, 40 k-points, further k-points of its own for the field's response): 4.0 min on 16 vCPUs (Intel Xeon).", "pydefect, finite-size charge corrections, 11 runs: 2 to 3 s each on 4 vCPUs, summing to 26 s.", "Its runs, timed or not, include those on the perfect crystal, and any on an element, but not those behind its hull of competing phases."]}}